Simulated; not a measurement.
{"material": "amorphous Ge₀.₆Al₀.₄O₁.₈ on 4H-SiC", "family": "amorphous insulators on GaN and silicon carbide", "design": {"channel": "4H-SiC", "host": "Ge", "guest": "Al", "share": 0.4, "nitrogen": 0}, "what": "one periodic stack of amorphous Ge₀.₆Al₀.₄O₁.₈ and 4H-SiC(0001), with two interfaces", "formula": "Al16C120Ge24H24O84Si120", "method": "Quenched from the melt with the learned potential PET-MAD, and partly relaxed in r²SCAN with the channel's inner planes held. The barriers use this stack's line-up, HSE06 edges for the channel, and dielectric-dependent PBE0 edges for the vibrating glass. The channel is two mirrored halves, whose backs are capped with hydrogen and face each other across a gap.", "check_against_measurements": {"summary": "Barriers for holes were compared with 18 photoemission values from three groups, mostly of simple oxides on GaN. A change of insulator within one group's values was 0.63 eV off, against 1.03 eV for predicting no change, but among the metal oxides alone it was hardly better than predicting no change. Barriers for electrons failed the same check (1.6 eV off, no better than no change), and oxynitrides, the interface's own dipole and the other properties are unchecked.", "properties": {"barrier for holes": {"bar": "missed, with an error in a change of 0.63 eV, where 0.5 was allowed and predicting no change gives 1.03", "least_change_taken_as_resolved": "0.65 eV"}}, "failed": {"barrier for electrons": "an error in a change of 1.63 eV, against a bar of 0.50 and 1.60 for predicting no change"}}, "known_limit": "Against 12 measured cases on GaN and SiC, ten of this method's conduction edges were within about 0.8 eV, as often high as low. MgO's was about 3 eV too low, and that of an oxide of Al and Ti 1.5 eV too high. So a change in the barrier for electrons between insulators was no better than predicting none.", "caveats": ["By our own rule, a cell is partly crystallised if its cations' strongest Bragg peak is over half a perfect crystal's. Glassy ones have 0.15 to 0.4 of it, and some lie between.", "The hybrid's gaps of these glasses can miss those of real films by about 2 eV either way. Silica's is 9.9 eV against a measured 8.9 (Afanas'ev and Stesmans, 2000), and MgO's barriers on GaN are 2.3 eV for holes and 0.1 for electrons, against a measured 1.2 and 2.8 (Supardan and colleagues, 2019)."], "quench_ps": 14.4, "partly_crystallised": false, "strongest_bragg_peak_of_the_cations": 0.219, "barriers_ev": {"electrons": 0.104, "holes": 3.424}, "r2scan_gap_at_one_k_point_ev": 2.293, "largest_force_left_ev_angstrom": 0.07, "structure_from_learned_potential": {"lattice_angstrom": [[9.228, 5.328, 0.0], [-9.228, 5.328, 0.0], [0.0, 0.0, 46.597]], "sites_fractional": [["Si", 0.9969, 0.5022, 0.5881], ["Si", 0.1706, 0.8366, 0.5893], ["Si", 0.9965, 0.9985, 0.5901], ["Si", 0.1671, 0.3388, 0.5887], ["Si", 0.3327, 0.6699, 0.5863], ["Si", 0.3344, 0.181, 0.5914], ["Si", 0.5021, 0.5057, 0.5857], ["Si", 0.663, 0.8316, 0.5878], ["Si", 0.4993, 0.0043, 0.5883], ["Si", 0.6683, 0.34, 0.5884], ["Si", 0.8337, 0.6696, 0.5873], ["Si", 0.8343, 0.1708, 0.5875], ["C", 0.1666, 0.6693, 0.5747], ["C", 0.3336, 0.0089, 0.5764], ["C", 0.1635, 0.1684, 0.5764], ["C", 0.3327, 0.5034, 0.5737], ["C", 0.4994, 0.8371, 0.5741], ["C", 0.4997, 0.3369, 0.5747], ["C", 0.6681, 0.6708, 0.5733], ["C", 0.8316, 0.0002, 0.5756], ["C", 0.6663, 0.1697, 0.5753], ["C", 0.8333, 0.5033, 0.5732], ["C", 0.0035, 0.8372, 0.5756], ["C", 0.0009, 0.3367, 0.5747], ["Si", 0.1663, 0.6671, 0.5341], ["Si", 0.3331, 0.0023, 0.5351], ["Si", 0.166, 0.1664, 0.5351], ["Si", 0.3327, 0.5004, 0.5336], ["Si", 0.5, 0.8341, 0.5339], ["Si", 0.4997, 0.3333, 0.5343], ["Si", 0.667, 0.6672, 0.5336], ["Si", 0.8332, 0.9997, 0.5346], ["Si", 0.6664, 0.1672, 0.5344], ["Si", 0.8332, 0.5004, 0.5338], ["Si", 0.0012, 0.8343, 0.5347], ["Si", 0.0003, 0.334, 0.5343], ["C", 0.1667, 0.5, 0.5207], ["C", 0.3333, 0.8333, 0.5207], ["C", 0.1667, 1.0, 0.5207], ["C", 0.3333, 0.3333, 0.5207], ["C", 0.5, 0.6667, 0.5207], ["C", 0.5, 0.1667, 0.5207], ["C", 0.6667, 0.5, 0.5207], ["C", 0.8333, 0.8333, 0.5207], ["C", 0.6667, 1.0, 0.5207], ["C", 0.8333, 0.3333, 0.5207], ["C", 0.0, 0.6667, 0.5207], ["C", 0.0, 0.1667, 0.5207], ["Si", 0.1667, 0.5, 0.48], ["Si", 0.3333, 0.8333, 0.48], ["Si", 0.1667, 1.0, 0.48], ["Si", 0.3333, 0.3333, 0.48], ["Si", 0.5, 0.6667, 0.48], ["Si", 0.5, 0.1667, 0.48], ["Si", 0.6667, 0.5, 0.48], ["Si", 0.8333, 0.8333, 0.48], ["Si", 0.6667, 1.0, 0.48], ["Si", 0.8333, 0.3333, 0.48], ["Si", 0.0, 0.6667, 0.48], ["Si", 0.0, 0.1667, 0.48], ["C", 0.1667, 0.6667, 0.4665], ["C", 0.3333, 0.0, 0.4665], ["C", 0.1667, 0.1667, 0.4665], ["C", 0.3333, 0.5, 0.4665], ["C", 0.5, 0.8333, 0.4665], ["C", 0.5, 0.3333, 0.4665], ["C", 0.6667, 0.6667, 0.4665], ["C", 0.8333, 0.0, 0.4665], ["C", 0.6667, 0.1667, 0.4665], ["C", 0.8333, 0.5, 0.4665], ["C", 0.0, 0.8333, 0.4665], ["C", 0.0, 0.3333, 0.4665], ["Si", 0.1667, 0.6667, 0.426], ["Si", 0.3333, 0.0, 0.426], ["Si", 0.1667, 0.1667, 0.426], ["Si", 0.3333, 0.5, 0.426], ["Si", 0.5, 0.8333, 0.426], ["Si", 0.5, 0.3333, 0.426], ["Si", 0.6667, 0.6667, 0.426], ["Si", 0.8333, 0.0, 0.426], ["Si", 0.6667, 0.1667, 0.426], ["Si", 0.8333, 0.5, 0.426], ["Si", 0.0, 0.8333, 0.426], ["Si", 0.0, 0.3333, 0.426], ["C", 1.0, 0.5, 0.4126], ["C", 0.1667, 0.8333, 0.4126], ["C", 0.0, 0.0, 0.4126], ["C", 0.1667, 0.3333, 0.4126], ["C", 0.3333, 0.6667, 0.4126], ["C", 0.3333, 0.1667, 0.4126], ["C", 0.5, 0.5, 0.4126], ["C", 0.6667, 0.8333, 0.4126], ["C", 0.5, 1.0, 0.4126], ["C", 0.6667, 0.3333, 0.4126], ["C", 0.8333, 0.6667, 0.4126], ["C", 0.8333, 0.1667, 0.4126], ["Si", 1.0, 0.5, 0.372], ["Si", 0.1667, 0.8333, 0.372], ["Si", 0.0, 0.0, 0.372], ["Si", 0.1667, 0.3333, 0.372], ["Si", 0.3333, 0.6667, 0.372], ["Si", 0.3333, 0.1667, 0.372], ["Si", 0.5, 0.5, 0.372], ["Si", 0.6667, 0.8333, 0.372], ["Si", 0.5, 1.0, 0.372], ["Si", 0.6667, 0.3333, 0.372], ["Si", 0.8333, 0.6667, 0.372], ["Si", 0.8333, 0.1667, 0.372], ["C", 0.1667, 0.6667, 0.3584], ["C", 0.3333, 0.0, 0.3584], ["C", 0.1667, 0.1667, 0.3584], ["C", 0.3333, 0.5, 0.3584], ["C", 0.5, 0.8333, 0.3584], ["C", 0.5, 0.3333, 0.3584], ["C", 0.6667, 0.6667, 0.3584], ["C", 0.8333, 0.0, 0.3584], ["C", 0.6667, 0.1667, 0.3584], ["C", 0.8333, 0.5, 0.3584], ["C", 0.0, 0.8333, 0.3584], ["C", 0.0, 0.3333, 0.3584], ["H", 0.1667, 0.6667, 0.3355], ["H", 0.3333, 0.0, 0.3355], ["H", 0.1667, 0.1667, 0.3355], ["H", 0.3333, 0.5, 0.3355], ["H", 0.5, 0.8333, 0.3355], ["H", 0.5, 0.3333, 0.3355], ["H", 0.6667, 0.6667, 0.3355], ["H", 0.8333, 0.0, 0.3355], ["H", 0.6667, 0.1667, 0.3355], ["H", 0.8333, 0.5, 0.3355], ["H", 0.0, 0.8333, 0.3355], ["H", 0.0, 0.3333, 0.3355], ["Si", 0.9997, 0.5029, 0.0011], ["Si", 0.1641, 0.8337, 0.9982], ["Si", 0.0005, 0.0086, 0.9976], ["Si", 0.167, 0.3378, 0.9997], ["Si", 0.3335, 0.6671, 0.0007], ["Si", 0.339, 0.177, 0.9977], ["Si", 0.5007, 0.5057, 0.0024], ["Si", 0.6668, 0.8373, 0.9999], ["Si", 0.5075, 0.0094, 0.997], ["Si", 0.6683, 0.3374, 0.002], ["Si", 0.8314, 0.6707, 0.9997], ["Si", 0.8351, 0.1726, 0.0011], ["C", 0.1672, 0.6705, 0.0135], ["C", 0.3347, 0.0042, 0.01], ["C", 0.17, 0.1709, 0.0123], ["C", 0.3327, 0.5021, 0.0144], ["C", 0.4998, 0.8384, 0.0125], ["C", 0.5014, 0.3374, 0.0145], ["C", 0.6676, 0.6721, 0.0143], ["C", 0.8339, 0.0042, 0.0133], ["C", 0.6686, 0.171, 0.0141], ["C", 0.8343, 0.5051, 0.014], ["C", 0.0004, 0.8391, 0.0118], ["C", 0.0011, 0.3376, 0.0143], ["Si", 0.1668, 0.6676, 0.0539], ["Si", 0.3335, 0.0007, 0.0525], ["Si", 0.1675, 0.167, 0.0532], ["Si", 0.3328, 0.5, 0.0544], ["Si", 0.5001, 0.8348, 0.0534], ["Si", 0.4996, 0.3334, 0.0544], ["Si", 0.6672, 0.6679, 0.0543], ["Si", 0.8337, 0.0005, 0.0537], ["Si", 0.6668, 0.1668, 0.0542], ["Si", 0.8335, 0.501, 0.0542], ["Si", 0.0003, 0.8349, 0.0531], ["Si", 0.0002, 0.3339, 0.0543], ["C", 0.1667, 0.5, 0.0674], ["C", 0.3333, 0.8333, 0.0674], ["C", 0.1667, 1.0, 0.0674], ["C", 0.3333, 0.3333, 0.0674], ["C", 0.5, 0.6667, 0.0674], ["C", 0.5, 0.1667, 0.0674], ["C", 0.6667, 0.5, 0.0674], ["C", 0.8333, 0.8333, 0.0674], ["C", 0.6667, 1.0, 0.0674], ["C", 0.8333, 0.3333, 0.0674], ["C", 0.0, 0.6667, 0.0674], ["C", 0.0, 0.1667, 0.0674], ["Si", 0.1667, 0.5, 0.1081], ["Si", 0.3333, 0.8333, 0.1081], ["Si", 0.1667, 1.0, 0.1081], ["Si", 0.3333, 0.3333, 0.1081], ["Si", 0.5, 0.6667, 0.1081], ["Si", 0.5, 0.1667, 0.1081], ["Si", 0.6667, 0.5, 0.1081], ["Si", 0.8333, 0.8333, 0.1081], ["Si", 0.6667, 1.0, 0.1081], ["Si", 0.8333, 0.3333, 0.1081], ["Si", 0.0, 0.6667, 0.1081], ["Si", 0.0, 0.1667, 0.1081], ["C", 0.1667, 0.6667, 0.1216], ["C", 0.3333, 0.0, 0.1216], ["C", 0.1667, 0.1667, 0.1216], ["C", 0.3333, 0.5, 0.1216], ["C", 0.5, 0.8333, 0.1216], ["C", 0.5, 0.3333, 0.1216], ["C", 0.6667, 0.6667, 0.1216], ["C", 0.8333, 0.0, 0.1216], ["C", 0.6667, 0.1667, 0.1216], ["C", 0.8333, 0.5, 0.1216], ["C", 0.0, 0.8333, 0.1216], ["C", 0.0, 0.3333, 0.1216], ["Si", 0.1667, 0.6667, 0.1621], ["Si", 0.3333, 0.0, 0.1621], ["Si", 0.1667, 0.1667, 0.1621], ["Si", 0.3333, 0.5, 0.1621], ["Si", 0.5, 0.8333, 0.1621], ["Si", 0.5, 0.3333, 0.1621], ["Si", 0.6667, 0.6667, 0.1621], ["Si", 0.8333, 0.0, 0.1621], ["Si", 0.6667, 0.1667, 0.1621], ["Si", 0.8333, 0.5, 0.1621], ["Si", 0.0, 0.8333, 0.1621], ["Si", 0.0, 0.3333, 0.1621], ["C", 1.0, 0.5, 0.1755], ["C", 0.1667, 0.8333, 0.1755], ["C", 0.0, 0.0, 0.1755], ["C", 0.1667, 0.3333, 0.1755], ["C", 0.3333, 0.6667, 0.1755], ["C", 0.3333, 0.1667, 0.1755], ["C", 0.5, 0.5, 0.1755], ["C", 0.6667, 0.8333, 0.1755], ["C", 0.5, 1.0, 0.1755], ["C", 0.6667, 0.3333, 0.1755], ["C", 0.8333, 0.6667, 0.1755], ["C", 0.8333, 0.1667, 0.1755], ["Si", 1.0, 0.5, 0.2161], ["Si", 0.1667, 0.8333, 0.2161], ["Si", 0.0, 0.0, 0.2161], ["Si", 0.1667, 0.3333, 0.2161], ["Si", 0.3333, 0.6667, 0.2161], ["Si", 0.3333, 0.1667, 0.2161], ["Si", 0.5, 0.5, 0.2161], ["Si", 0.6667, 0.8333, 0.2161], ["Si", 0.5, 1.0, 0.2161], ["Si", 0.6667, 0.3333, 0.2161], ["Si", 0.8333, 0.6667, 0.2161], ["Si", 0.8333, 0.1667, 0.2161], ["C", 0.1667, 0.6667, 0.2297], ["C", 0.3333, 0.0, 0.2297], ["C", 0.1667, 0.1667, 0.2297], ["C", 0.3333, 0.5, 0.2297], ["C", 0.5, 0.8333, 0.2297], ["C", 0.5, 0.3333, 0.2297], ["C", 0.6667, 0.6667, 0.2297], ["C", 0.8333, 0.0, 0.2297], ["C", 0.6667, 0.1667, 0.2297], ["C", 0.8333, 0.5, 0.2297], ["C", 0.0, 0.8333, 0.2297], ["C", 0.0, 0.3333, 0.2297], ["H", 0.1667, 0.6667, 0.2526], ["H", 0.3333, 0.0, 0.2526], ["H", 0.1667, 0.1667, 0.2526], ["H", 0.3333, 0.5, 0.2526], ["H", 0.5, 0.8333, 0.2526], ["H", 0.5, 0.3333, 0.2526], ["H", 0.6667, 0.6667, 0.2526], ["H", 0.8333, 0.0, 0.2526], ["H", 0.6667, 0.1667, 0.2526], ["H", 0.8333, 0.5, 0.2526], ["H", 0.0, 0.8333, 0.2526], ["H", 0.0, 0.3333, 0.2526], ["Al", 0.0437, 0.4786, 0.7952], ["Al", 0.0666, 0.2523, 0.6926], ["O", 0.9909, 0.6945, 0.8234], ["O", 0.0582, 0.9177, 0.6806], ["O", 0.9179, 0.6137, 0.9177], ["O", 0.0504, 0.9018, 0.7813], ["O", 0.6183, 0.7418, 0.87], ["O", 0.2033, 0.8954, 0.7339], ["O", 0.6202, 0.4731, 0.9206], ["O", 0.5368, 0.5841, 0.8214], ["Ge", 0.2584, 0.3579, 0.7731], ["Ge", 0.6526, 0.8544, 0.9286], ["O", 0.1055, 0.3033, 0.8599], ["O", 0.9953, 0.5032, 0.9659], ["O", 0.4775, 0.8288, 0.8281], ["O", 0.9224, 0.1003, 0.6723], ["O", 0.8121, 0.8409, 0.8238], ["O", 0.3247, 0.6498, 0.9662], ["O", 0.4938, 0.5155, 0.6206], ["Ge", 0.269, 0.4037, 0.878], ["O", 0.3923, 0.5041, 0.7545], ["Al", 0.6822, 0.7152, 0.7984], ["O", 0.1505, 0.3339, 0.9653], ["O", 0.5789, 0.7749, 0.72], ["O", 0.8882, 0.9184, 0.7325], ["O", 0.3572, 0.778, 0.77], ["Ge", 0.3489, 0.8486, 0.6422], ["O", 0.6105, 0.3539, 0.7665], ["O", 0.8842, 0.0293, 0.8648], ["Ge", 0.8043, 0.8448, 0.8656], ["Ge", 0.8464, 0.4501, 0.8952], ["O", 0.833, 0.6658, 0.6218], ["O", 0.9811, 0.5004, 0.6225], ["O", 0.8556, 0.5421, 0.6722], ["O", 0.996, 0.0337, 0.9632], ["O", 0.8262, 0.6663, 0.9652], ["Al", 0.983, 0.9833, 0.8094], ["O", 0.4784, 0.7396, 0.9161], ["O", 0.7701, 0.7975, 0.9141], ["O", 0.1761, 0.1676, 0.7542], ["Ge", 0.0657, 0.6511, 0.9428], ["O", 0.18, 0.355, 0.6237], ["O", 0.3255, 0.7007, 0.7211], ["O", 0.1908, 0.8305, 0.6244], ["O", 0.0522, 0.6264, 0.7704], ["Ge", 0.9742, 0.0899, 0.7499], ["O", 0.6488, 0.8111, 0.623], ["O", 0.765, 0.3022, 0.9167], ["Al", 0.2147, 0.0215, 0.7607], ["O", 0.765, 0.8049, 0.6758], ["O", 0.931, 0.0764, 0.7859], ["O", 0.9251, 0.7844, 0.8737], ["Ge", 0.4998, 0.6692, 0.6422], ["O", 0.3455, 0.6836, 0.6229], ["O", 0.5023, 0.5047, 0.9673], ["O", 0.7883, 0.3671, 0.7207], ["O", 0.292, 0.4395, 0.9149], ["Ge", 0.0682, 0.8342, 0.8492], ["Al", 0.4494, 0.689, 0.7507], ["Al", 0.0035, 0.1894, 0.9476], ["O", 0.5414, 0.0376, 0.9629], ["O", 0.6646, 0.8299, 0.9654], ["Al", 0.2071, 0.7312, 0.7452], ["O", 0.0657, 0.6508, 0.7119], ["O", 0.3182, 0.5938, 0.8659], ["O", 0.7151, 0.605, 0.7231], ["Ge", 0.3143, 0.352, 0.6467], ["O", 0.7017, 0.0262, 0.9179], ["O", 0.75, 0.4545, 0.8648], ["Ge", 0.4655, 0.8453, 0.7011], ["O", 0.1823, 0.6375, 0.9184], ["O", 0.4893, 0.813, 0.6646], ["O", 0.4912, 0.994, 0.6236], ["O", 0.1672, 0.5738, 0.8219], ["O", 0.3677, 0.2096, 0.962], ["O", 0.6897, 0.186, 0.6703], ["Ge", 0.4837, 0.6906, 0.8446], ["Al", 0.8331, 0.5146, 0.6361], ["O", 0.5743, 0.2935, 0.8229], ["Ge", 0.3203, 0.6043, 0.9304], ["Al", 0.6191, 0.1945, 0.7034], ["Ge", 0.931, 0.2014, 0.8769], ["O", 0.4079, 0.5256, 0.6667], ["O", 0.8439, 0.1703, 0.6223], ["Al", 0.4605, 0.3853, 0.828], ["O", 0.2159, 0.2613, 0.6775], ["O", 0.5215, 0.279, 0.7098], ["Al", 0.7708, 0.6471, 0.9298], ["O", 0.1922, 0.7908, 0.8649], ["O", 0.5949, 0.788, 0.7781], ["Ge", 0.1551, 0.6137, 0.8568], ["O", 0.1121, 0.3861, 0.7762], ["O", 0.9898, 0.2252, 0.9121], ["O", 0.9899, 0.3645, 0.6788], ["O", 0.3389, 0.2178, 0.6263], ["Ge", 0.5277, 0.3704, 0.9504], ["O", 0.0074, 0.4807, 0.8765], ["O", 0.6083, 0.0798, 0.7904], ["Ge", 0.96, 0.7091, 0.7871], ["Ge", 0.5419, 0.1985, 0.7864], ["Ge", 0.9326, 0.9376, 0.661], ["Al", 0.6962, 0.1548, 0.941], ["Ge", 0.9283, 0.4833, 0.6975], ["O", 0.1112, 0.0013, 0.8353], ["Ge", 0.7432, 0.7723, 0.7136], ["O", 0.6819, 0.3577, 0.6226], ["O", 0.8437, 0.1843, 0.9654], ["O", 0.5461, 0.0155, 0.7159], ["Ge", 0.7576, 0.3396, 0.838], ["O", 0.7917, 0.2193, 0.8587], ["O", 0.302, 0.8665, 0.6782], ["Al", 0.1435, 0.838, 0.6971], ["O", 0.4025, 0.3805, 0.8631], ["O", 0.9852, 0.985, 0.6255], ["O", 0.9907, 0.2209, 0.7264], ["O", 0.1488, 0.8127, 0.9625], ["Al", 0.51, 0.8898, 0.7924], ["O", 0.8649, 0.3975, 0.8078], ["O", 0.3594, 0.0778, 0.7825], ["O", 0.6598, 0.3335, 0.9665], ["Al", 0.6438, 0.4202, 0.7312], ["O", 0.321, 0.3133, 0.8032], ["O", 0.7806, 0.6491, 0.7809], ["Ge", 0.8461, 0.2067, 0.6577]]}, "structure_after_r2scan": {"lattice_angstrom": [[9.228, 5.328, 0.0], [-9.228, 5.328, 0.0], [0.0, 0.0, 46.597]], "sites_fractional": [["Si", 0.9991, 0.4996, 0.5881], ["Si", 0.1715, 0.8323, 0.5889], ["Si", 0.9951, 0.9923, 0.5901], ["Si", 0.1655, 0.3335, 0.5886], ["Si", 0.3329, 0.6642, 0.5862], ["Si", 0.3328, 0.1756, 0.5912], ["Si", 0.503, 0.5018, 0.5858], ["Si", 0.6629, 0.8279, 0.5881], ["Si", 0.4975, 0.9979, 0.5887], ["Si", 0.6655, 0.334, 0.588], ["Si", 0.8348, 0.6672, 0.5872], ["Si", 0.8324, 0.1663, 0.5881], ["C", 0.1673, 0.6655, 0.5744], ["C", 0.3335, 0.0051, 0.5764], ["C", 0.1619, 0.1632, 0.5765], ["C", 0.3329, 0.4985, 0.5739], ["C", 0.4993, 0.8326, 0.5743], ["C", 0.4988, 0.3327, 0.5746], ["C", 0.6701, 0.6679, 0.5736], ["C", 0.8314, 0.9971, 0.576], ["C", 0.6646, 0.1649, 0.5755], ["C", 0.833, 0.5007, 0.574], ["C", 0.0031, 0.8322, 0.5756], ["C", 0.9995, 0.3329, 0.575], ["Si", 0.1666, 0.6664, 0.534], ["Si", 0.3334, 0.0018, 0.535], ["Si", 0.1654, 0.1653, 0.535], ["Si", 0.3327, 0.4996, 0.5337], ["Si", 0.5002, 0.8335, 0.5339], ["Si", 0.4994, 0.3325, 0.5342], ["Si", 0.6677, 0.6669, 0.5336], ["Si", 0.8331, 0.9994, 0.5347], ["Si", 0.6658, 0.166, 0.5345], ["Si", 0.8331, 0.5003, 0.5339], ["Si", 0.001, 0.8333, 0.5344], ["Si", 0.0001, 0.3333, 0.5343], ["C", 0.1667, 0.5, 0.5207], ["C", 0.3333, 0.8333, 0.5207], ["C", 0.1667, 1.0, 0.5207], ["C", 0.3333, 0.3333, 0.5207], ["C", 0.5, 0.6667, 0.5207], ["C", 0.5, 0.1667, 0.5207], ["C", 0.6667, 0.5, 0.5207], ["C", 0.8333, 0.8333, 0.5207], ["C", 0.6667, 1.0, 0.5207], ["C", 0.8333, 0.3333, 0.5207], ["C", 0.0, 0.6667, 0.5207], ["C", 0.0, 0.1667, 0.5207], ["Si", 0.1667, 0.5, 0.48], ["Si", 0.3333, 0.8333, 0.48], ["Si", 0.1667, 1.0, 0.48], ["Si", 0.3333, 0.3333, 0.48], ["Si", 0.5, 0.6667, 0.48], ["Si", 0.5, 0.1667, 0.48], ["Si", 0.6667, 0.5, 0.48], ["Si", 0.8333, 0.8333, 0.48], ["Si", 0.6667, 1.0, 0.48], ["Si", 0.8333, 0.3333, 0.48], ["Si", 0.0, 0.6667, 0.48], ["Si", 0.0, 0.1667, 0.48], ["C", 0.1667, 0.6667, 0.4665], ["C", 0.3333, 0.0, 0.4665], ["C", 0.1667, 0.1667, 0.4665], ["C", 0.3333, 0.5, 0.4665], ["C", 0.5, 0.8333, 0.4665], ["C", 0.5, 0.3333, 0.4665], ["C", 0.6667, 0.6667, 0.4665], ["C", 0.8333, 0.0, 0.4665], ["C", 0.6667, 0.1667, 0.4665], ["C", 0.8333, 0.5, 0.4665], ["C", 0.0, 0.8333, 0.4665], ["C", 0.0, 0.3333, 0.4665], ["Si", 0.1667, 0.6667, 0.426], ["Si", 0.3333, 0.0, 0.426], ["Si", 0.1667, 0.1667, 0.426], ["Si", 0.3333, 0.5, 0.426], ["Si", 0.5, 0.8333, 0.426], ["Si", 0.5, 0.3333, 0.426], ["Si", 0.6667, 0.6667, 0.426], ["Si", 0.8333, 0.0, 0.426], ["Si", 0.6667, 0.1667, 0.426], ["Si", 0.8333, 0.5, 0.426], ["Si", 0.0, 0.8333, 0.426], ["Si", 0.0, 0.3333, 0.426], ["C", 1.0, 0.5, 0.4126], ["C", 0.1667, 0.8333, 0.4126], ["C", 0.0, 0.0, 0.4126], ["C", 0.1667, 0.3333, 0.4126], ["C", 0.3333, 0.6667, 0.4126], ["C", 0.3333, 0.1667, 0.4126], ["C", 0.5, 0.5, 0.4126], ["C", 0.6667, 0.8333, 0.4126], ["C", 0.5, 1.0, 0.4126], ["C", 0.6667, 0.3333, 0.4126], ["C", 0.8333, 0.6667, 0.4126], ["C", 0.8333, 0.1667, 0.4126], ["Si", 1.0, 0.5, 0.372], ["Si", 0.1667, 0.8333, 0.372], ["Si", 0.0, 0.0, 0.372], ["Si", 0.1667, 0.3333, 0.372], ["Si", 0.3333, 0.6667, 0.372], ["Si", 0.3333, 0.1667, 0.372], ["Si", 0.5, 0.5, 0.372], ["Si", 0.6667, 0.8333, 0.372], ["Si", 0.5, 1.0, 0.372], ["Si", 0.6667, 0.3333, 0.372], ["Si", 0.8333, 0.6667, 0.372], ["Si", 0.8333, 0.1667, 0.372], ["C", 0.1667, 0.6667, 0.3584], ["C", 0.3333, 0.0, 0.3584], ["C", 0.1667, 0.1667, 0.3584], ["C", 0.3333, 0.5, 0.3584], ["C", 0.5, 0.8333, 0.3584], ["C", 0.5, 0.3333, 0.3584], ["C", 0.6667, 0.6667, 0.3584], ["C", 0.8333, 0.0, 0.3584], ["C", 0.6667, 0.1667, 0.3584], ["C", 0.8333, 0.5, 0.3584], ["C", 0.0, 0.8333, 0.3584], ["C", 0.0, 0.3333, 0.3584], ["H", 0.1667, 0.6667, 0.3355], ["H", 0.3333, 0.0, 0.3355], ["H", 0.1667, 0.1667, 0.3355], ["H", 0.3333, 0.5, 0.3355], ["H", 0.5, 0.8333, 0.3355], ["H", 0.5, 0.3333, 0.3355], ["H", 0.6667, 0.6667, 0.3355], ["H", 0.8333, 0.0, 0.3355], ["H", 0.6667, 0.1667, 0.3355], ["H", 0.8333, 0.5, 0.3355], ["H", 0.0, 0.8333, 0.3355], ["H", 0.0, 0.3333, 0.3355], ["Si", 0.997, 0.4969, 0.002], ["Si", 0.1624, 0.8255, 0.9973], ["Si", 0.0014, 0.0045, 0.9981], ["Si", 0.1673, 0.3366, 0.0001], ["Si", 0.3325, 0.6639, 0.0012], ["Si", 0.3376, 0.1713, 0.9978], ["Si", 0.4984, 0.5001, 0.0021], ["Si", 0.6656, 0.8311, 0.9998], ["Si", 0.5065, 0.0044, 0.9972], ["Si", 0.6676, 0.3349, 0.0021], ["Si", 0.8306, 0.6657, 0.9992], ["Si", 0.8328, 0.1657, 0.0007], ["C", 0.1658, 0.6656, 0.0137], ["C", 0.3326, 0.9984, 0.0095], ["C", 0.1699, 0.1692, 0.0122], ["C", 0.3323, 0.4992, 0.0145], ["C", 0.4997, 0.8346, 0.0125], ["C", 0.4996, 0.3331, 0.0145], ["C", 0.6661, 0.6664, 0.0138], ["C", 0.8328, 0.9988, 0.0131], ["C", 0.6682, 0.1678, 0.0137], ["C", 0.8334, 0.5018, 0.0143], ["C", 0.0004, 0.8348, 0.0112], ["C", 0.9993, 0.3313, 0.0141], ["Si", 0.1665, 0.6671, 0.0541], ["Si", 0.3328, 0.9993, 0.0525], ["Si", 0.1677, 0.1671, 0.0533], ["Si", 0.3328, 0.4994, 0.0546], ["Si", 0.5001, 0.8341, 0.0534], ["Si", 0.4993, 0.3329, 0.0544], ["Si", 0.6669, 0.6667, 0.0541], ["Si", 0.8332, 0.9995, 0.0537], ["Si", 0.6669, 0.1664, 0.0541], ["Si", 0.8332, 0.5006, 0.0544], ["Si", 0.0003, 0.8339, 0.0529], ["Si", 0.9997, 0.3325, 0.0543], ["C", 0.1667, 0.5, 0.0674], ["C", 0.3333, 0.8333, 0.0674], ["C", 0.1667, 1.0, 0.0674], ["C", 0.3333, 0.3333, 0.0674], ["C", 0.5, 0.6667, 0.0674], ["C", 0.5, 0.1667, 0.0674], ["C", 0.6667, 0.5, 0.0674], ["C", 0.8333, 0.8333, 0.0674], ["C", 0.6667, 1.0, 0.0674], ["C", 0.8333, 0.3333, 0.0674], ["C", 0.0, 0.6667, 0.0674], ["C", 0.0, 0.1667, 0.0674], ["Si", 0.1667, 0.5, 0.1081], ["Si", 0.3333, 0.8333, 0.1081], ["Si", 0.1667, 1.0, 0.1081], ["Si", 0.3333, 0.3333, 0.1081], ["Si", 0.5, 0.6667, 0.1081], ["Si", 0.5, 0.1667, 0.1081], ["Si", 0.6667, 0.5, 0.1081], ["Si", 0.8333, 0.8333, 0.1081], ["Si", 0.6667, 1.0, 0.1081], ["Si", 0.8333, 0.3333, 0.1081], ["Si", 0.0, 0.6667, 0.1081], ["Si", 0.0, 0.1667, 0.1081], ["C", 0.1667, 0.6667, 0.1216], ["C", 0.3333, 0.0, 0.1216], ["C", 0.1667, 0.1667, 0.1216], ["C", 0.3333, 0.5, 0.1216], ["C", 0.5, 0.8333, 0.1216], ["C", 0.5, 0.3333, 0.1216], ["C", 0.6667, 0.6667, 0.1216], ["C", 0.8333, 0.0, 0.1216], ["C", 0.6667, 0.1667, 0.1216], ["C", 0.8333, 0.5, 0.1216], ["C", 0.0, 0.8333, 0.1216], ["C", 0.0, 0.3333, 0.1216], ["Si", 0.1667, 0.6667, 0.1621], ["Si", 0.3333, 0.0, 0.1621], ["Si", 0.1667, 0.1667, 0.1621], ["Si", 0.3333, 0.5, 0.1621], ["Si", 0.5, 0.8333, 0.1621], ["Si", 0.5, 0.3333, 0.1621], ["Si", 0.6667, 0.6667, 0.1621], ["Si", 0.8333, 0.0, 0.1621], ["Si", 0.6667, 0.1667, 0.1621], ["Si", 0.8333, 0.5, 0.1621], ["Si", 0.0, 0.8333, 0.1621], ["Si", 0.0, 0.3333, 0.1621], ["C", 1.0, 0.5, 0.1755], ["C", 0.1667, 0.8333, 0.1755], ["C", 0.0, 0.0, 0.1755], ["C", 0.1667, 0.3333, 0.1755], ["C", 0.3333, 0.6667, 0.1755], ["C", 0.3333, 0.1667, 0.1755], ["C", 0.5, 0.5, 0.1755], ["C", 0.6667, 0.8333, 0.1755], ["C", 0.5, 1.0, 0.1755], ["C", 0.6667, 0.3333, 0.1755], ["C", 0.8333, 0.6667, 0.1755], ["C", 0.8333, 0.1667, 0.1755], ["Si", 1.0, 0.5, 0.2161], ["Si", 0.1667, 0.8333, 0.2161], ["Si", 0.0, 0.0, 0.2161], ["Si", 0.1667, 0.3333, 0.2161], ["Si", 0.3333, 0.6667, 0.2161], ["Si", 0.3333, 0.1667, 0.2161], ["Si", 0.5, 0.5, 0.2161], ["Si", 0.6667, 0.8333, 0.2161], ["Si", 0.5, 1.0, 0.2161], ["Si", 0.6667, 0.3333, 0.2161], ["Si", 0.8333, 0.6667, 0.2161], ["Si", 0.8333, 0.1667, 0.2161], ["C", 0.1667, 0.6667, 0.2297], ["C", 0.3333, 0.0, 0.2297], ["C", 0.1667, 0.1667, 0.2297], ["C", 0.3333, 0.5, 0.2297], ["C", 0.5, 0.8333, 0.2297], ["C", 0.5, 0.3333, 0.2297], ["C", 0.6667, 0.6667, 0.2297], ["C", 0.8333, 0.0, 0.2297], ["C", 0.6667, 0.1667, 0.2297], ["C", 0.8333, 0.5, 0.2297], ["C", 0.0, 0.8333, 0.2297], ["C", 0.0, 0.3333, 0.2297], ["H", 0.1667, 0.6667, 0.2526], ["H", 0.3333, 0.0, 0.2526], ["H", 0.1667, 0.1667, 0.2526], ["H", 0.3333, 0.5, 0.2526], ["H", 0.5, 0.8333, 0.2526], ["H", 0.5, 0.3333, 0.2526], ["H", 0.6667, 0.6667, 0.2526], ["H", 0.8333, 0.0, 0.2526], ["H", 0.6667, 0.1667, 0.2526], ["H", 0.8333, 0.5, 0.2526], ["H", 0.0, 0.8333, 0.2526], ["H", 0.0, 0.3333, 0.2526], ["Al", 0.0283, 0.4157, 0.7952], ["Al", 0.023, 0.184, 0.6903], ["O", 0.9712, 0.6312, 0.8237], ["O", 0.0186, 0.8264, 0.6761], ["O", 0.9177, 0.5787, 0.9182], ["O", 0.0331, 0.8356, 0.7809], ["O", 0.6019, 0.6911, 0.8704], ["O", 0.1814, 0.8317, 0.7328], ["O", 0.6177, 0.4557, 0.9202], ["O", 0.5215, 0.5236, 0.8219], ["Ge", 0.2425, 0.2938, 0.7721], ["Ge", 0.6284, 0.8055, 0.9287], ["O", 0.0942, 0.2489, 0.8609], ["O", 0.9885, 0.4858, 0.967], ["O", 0.4569, 0.7649, 0.8272], ["O", 0.8745, 0.0376, 0.6719], ["O", 0.7937, 0.7804, 0.824], ["O", 0.3222, 0.646, 0.9666], ["O", 0.5073, 0.514, 0.6205], ["Ge", 0.2584, 0.3495, 0.8789], ["O", 0.3744, 0.4404, 0.753], ["Al", 0.6673, 0.655, 0.7987], ["O", 0.1571, 0.3433, 0.964], ["O", 0.5667, 0.7241, 0.7195], ["O", 0.876, 0.8556, 0.7298], ["O", 0.3383, 0.7125, 0.7691], ["Ge", 0.3413, 0.8268, 0.6413], ["O", 0.5915, 0.2927, 0.7676], ["O", 0.8739, 0.978, 0.8648], ["Ge", 0.7894, 0.7944, 0.8699], ["Ge", 0.8409, 0.4122, 0.8959], ["O", 0.8421, 0.6655, 0.6245], ["O", 0.9872, 0.5044, 0.6224], ["O", 0.838, 0.5008, 0.6731], ["O", 0.0077, 0.0341, 0.9637], ["O", 0.823, 0.6583, 0.9646], ["Al", 0.9607, 0.917, 0.8087], ["O", 0.4654, 0.6539, 0.9198], ["O", 0.7651, 0.7693, 0.9129], ["O", 0.1575, 0.1028, 0.7539], ["Ge", 0.075, 0.626, 0.9429], ["O", 0.1738, 0.345, 0.6236], ["O", 0.3114, 0.6441, 0.72], ["O", 0.1891, 0.8231, 0.624], ["O", 0.0364, 0.5631, 0.7705], ["Ge", 0.9557, 0.0253, 0.7483], ["O", 0.6516, 0.8028, 0.6233], ["O", 0.7461, 0.2631, 0.9166], ["Al", 0.1963, 0.9567, 0.7602], ["O", 0.7326, 0.7324, 0.6725], ["O", 0.909, 0.0058, 0.7841], ["O", 0.9092, 0.7284, 0.8741], ["Ge", 0.5028, 0.6507, 0.6429], ["O", 0.344, 0.6709, 0.6229], ["O", 0.4872, 0.49, 0.9666], ["O", 0.7576, 0.3117, 0.7203], ["O", 0.2723, 0.3733, 0.9159], ["Ge", 0.0486, 0.7739, 0.8489], ["Al", 0.4331, 0.6266, 0.7493], ["Al", 0.0063, 0.1811, 0.9476], ["O", 0.5397, 0.0271, 0.9631], ["O", 0.6687, 0.8234, 0.9652], ["Al", 0.188, 0.6677, 0.744], ["O", 0.047, 0.5868, 0.7117], ["O", 0.3059, 0.537, 0.8662], ["O", 0.6901, 0.5471, 0.7231], ["Ge", 0.2915, 0.3245, 0.6478], ["O", 0.6635, 0.9709, 0.9161], ["O", 0.743, 0.4068, 0.8647], ["Ge", 0.4517, 0.7948, 0.7013], ["O", 0.1743, 0.5771, 0.9204], ["O", 0.4946, 0.7913, 0.6651], ["O", 0.4853, 0.9778, 0.6241], ["O", 0.1502, 0.5102, 0.8222], ["O", 0.363, 0.1991, 0.962], ["O", 0.651, 0.136, 0.6702], ["Ge", 0.4704, 0.6325, 0.8445], ["Al", 0.8318, 0.4941, 0.6368], ["O", 0.559, 0.2331, 0.8236], ["Ge", 0.3007, 0.5319, 0.9368], ["Al", 0.587, 0.1385, 0.7042], ["Ge", 0.9178, 0.1507, 0.8764], ["O", 0.3945, 0.4986, 0.6659], ["O", 0.837, 0.172, 0.6228], ["Al", 0.4446, 0.3248, 0.828], ["O", 0.1874, 0.2244, 0.6767], ["O", 0.488, 0.2194, 0.7124], ["Al", 0.7759, 0.6216, 0.9293], ["O", 0.176, 0.7333, 0.8643], ["O", 0.5751, 0.7213, 0.7777], ["Ge", 0.1436, 0.5574, 0.8568], ["O", 0.0972, 0.3222, 0.7768], ["O", 0.9602, 0.1781, 0.9123], ["O", 0.9518, 0.3057, 0.6792], ["O", 0.3348, 0.2083, 0.6262], ["Ge", 0.5221, 0.3585, 0.9503], ["O", 0.9969, 0.4291, 0.8774], ["O", 0.5877, 0.0148, 0.7903], ["Ge", 0.942, 0.6435, 0.7872], ["Ge", 0.523, 0.1347, 0.7868], ["Ge", 0.8957, 0.8211, 0.651], ["Al", 0.6887, 0.1126, 0.9394], ["Ge", 0.9003, 0.4243, 0.6973], ["O", 0.0929, 0.9398, 0.8343], ["Ge", 0.7256, 0.7141, 0.7111], ["O", 0.6775, 0.3519, 0.6223], ["O", 0.8419, 0.1674, 0.9645], ["O", 0.5228, 0.9619, 0.7175], ["Ge", 0.7439, 0.2863, 0.8384], ["O", 0.7779, 0.1645, 0.8583], ["O", 0.2835, 0.8134, 0.6777], ["Al", 0.118, 0.7705, 0.6959], ["O", 0.3858, 0.319, 0.8631], ["O", 0.9778, 0.9625, 0.6256], ["O", 0.9696, 0.1585, 0.726], ["O", 0.1457, 0.7922, 0.9613], ["Al", 0.4906, 0.8241, 0.7915], ["O", 0.8495, 0.3376, 0.8079], ["O", 0.3405, 0.0141, 0.7823], ["O", 0.6591, 0.3375, 0.967], ["Al", 0.617, 0.3631, 0.7325], ["O", 0.3101, 0.2541, 0.8022], ["O", 0.7625, 0.5842, 0.7811], ["Ge", 0.8025, 0.1402, 0.6584]]}, "definitions": "The barrier for holes is the channel's valence edge less the insulator's, and that for electrons is the insulator's conduction edge less the channel's. By our own rule, the glass's valence edge passes over one filled level for every 20 anions, which in oxides usually puts it 0.2 to 0.7 eV under the highest, and with nitrogen can put it further. Its conduction edge passes over up to as many empty levels that are spread over fewer than ten atoms.", "run_times": ["r²SCAN and HSE06 on the channel's crystal (8 atoms): 8 s on 16 vCPUs (Intel Xeon).", "melt, quench and vibrations of the glass with PET-MAD, 6 runs (112 atoms): 2,410 to 2,509 s each on 4 vCPUs (AMD EPYC).", "r²SCAN relaxation of the glass in the DFT code, 6 runs (112 atoms): 117 to 485 s each on 16 vCPUs (AMD EPYC, Intel Xeon).", "levels of the glass in the DFT code, once with HSE06 and twice with dielectric-dependent PBE0, 6 runs (112 atoms): 287 to 1,444 s each on 16 vCPUs (AMD EPYC, Intel Xeon).", "melt and quench of the insulator on the channel with PET-MAD, 10 runs (292 atoms): 1,281 to 2,148 s each on 16 vCPUs (AMD EPYC, Intel Xeon).", "r²SCAN relaxation of the stack in the DFT code, 10 runs (388 atoms): 254 to 782 s each on 16 vCPUs (Intel Xeon)."]}